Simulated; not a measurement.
{"formula": "NaSn5Br12", "space_group": "C2/m", "property": "magnetic ground state among collinear orders", "method": {"name": "r²SCAN+rVV10", "program": "dft", "known_error": "On oxides and halides that come out as metals without a U in our tests, it told rightly whether a magnet has a net moment or is an antiferromagnet in 25 of 44, and gave moments to 32 of 38 that have no magnetic order. Its competing phases and elements may have used any of our builds. Put on one zero, their energies agreed within 0.13 meV per atom in nine of ten, but about one magnetic run in fifty ended in another state."}, "notes": ["The moments are spins alone, and a site's is that within a sphere whose radius is about 0.4 of its atom's shortest bond.", "A label such as Sn2 counts that element's sites, in the structure's order.", "The values with spin–orbit coupling rest on a further run, with no atom moved and the spins started along c. All the others leave it out.", "Without a U, r²SCAN+rVV10 can turn an insulating oxide or halide with moments into a metal.", "r²SCAN+rVV10 can give a metal moments that are too large, or that the real one lacks, and can choose the wrong order."], "caution": "Some of these results are doubtful; see the notes after them.", "values": {"magnetic_order": "ferromagnetic", "kind_of_order_is_decided_in_this_method": false, "net_moment_μB_per_formula_unit": 0.98, "magnetisation_T": 0.019, "site_moments_μB": {"Sn2": 0.11, "Br2": 0.1, "Br4": 0.09}, "spin_polarisation_at_fermi_level_percent": -73, "with_spin_orbit": {"net_spin_moment_μB_per_formula_unit": 0.97}, "without_it_on_the_same_k_points": {"net_spin_moment_μB_per_formula_unit": 0.98}, "list_of_orders": [{"order": "parallel spins", "energy_meV_per_magnetic_atom": 0}, {"order": "no moments", "energy_meV_per_magnetic_atom": 1.5}]}, "structure": {"cell": {"a": 7.316, "b": 12.752, "c": 12.832, "beta": 100.79}, "sites": [["Na", "2a", 0, 0, 0], ["Sn", "2d", 0, 0.5, 0.5], ["Sn", "4g", 0, 0.3322, 0], ["Sn", "4h", 0, 0.1664, 0.5], ["Br", "4i", 0.1213, 0, 0.3635], ["Br", "4i", 0.3028, 0, 0.8752], ["Br", "8j", 0.1212, 0.3331, 0.3649], ["Br", "8j", 0.2113, 0.1687, 0.1267]], "relaxed_in": "r²SCAN+rVV10", "starting_structure": "a calculated one from the Alexandria database"}, "ground_state": {"method": "r²SCAN+rVV10", "program": "dft", "energy_above_hull_meV_per_atom": 71}, "notes_on_the_results": {"notes": ["By their coarse meshes of k-points, the list's energies can be several meV off.", "The polarisation is averaged over about 0.1 eV, and is negative since it favours the minority spin.", "The magnetic order is undecided, since the lowest states are too close to rank with confidence. One of them has no moments, and the values are for another.", "No state is clearly lower than this one, of those found from seven collinear starts. The list's distances and energies, per magnetic atom, are from rougher runs with fewer k-points, on the structure relaxed from parallel spins. With the two compared states relaxed and with the full k-points, the best other state lies 0.7 meV per magnetic atom higher. One rougher run, whose opposed spins are slight within the atomic spheres, ended 0.1 meV per magnetic atom above parallel spins, and isn't counted among the other states. The atoms that count as magnetic here are 2/5 of the Sn and half of the Br.", "The ground state's Fermi level lies about 0.2 eV below a gap of about 1.9 eV, with 1 hole between them for every 18 atoms. The majority spin has a gap of 2.17 eV, with the Fermi level within 0.05 eV of its lower edge."]}}